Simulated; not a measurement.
{"formula": "Sr3Mo2N6", "space_group": "Imm2", "property": "Seebeck coefficient against doping and temperature", "of": {"carriers": "holes"}, "method": {"name": "Boltzmann equation at a constant relaxation time, on HSE06's bands with spin–orbit coupling, as our own script fitted them to its levels and r²SCAN's", "program": "The DFT code and BoltzTraP2 26.3.1", "known_error": "In our only tests with gaps over 1 eV in r²SCAN, on three oxides and TiCoSb, whose gaps reach 2.2 eV, it fell short of all 14 measured coefficients, typically by a third. Our checks add no k-points between the lines that a note describes, so a value can occasionally be off by several times what they show, above all where many bands cross near an edge, as in a supercell."}, "notes": ["Each mass is that of one parabolic band with as many holes and the same conductivity or Seebeck coefficient.", "While one sign of carrier conducts, the coefficient depends on how the relaxation time changes with energy, and not on its length. The second set of values has scattering in proportion to the density of states, which in doped crystals missed measurements by more, nearly always falling short, and sometimes had the wrong sign.", "Doping only moves the Fermi level in the static crystal's bands, which is crude at 10²¹ per cm³. Phonon drag and polarons are left out, and whether the crystal can be so doped or so heated isn't calculated.", "The remaining notes are on the crystal's structure and ground state.", "The gap in r²SCAN is typically 20 to 30% too narrow, by our tests."], "caution": "Some of these results are doubtful; see the notes after them.", "structure": {"cell": {"a": 3.575, "b": 20.623, "c": 4.77}, "sites": [["Sr", "2a", 0, 0, 0], ["Sr", "4d", 0, 0.1836, 0.0738], ["Mo", "4d", 0, 0.3939, 0.0537], ["N", "4d", 0, 0.0765, 0.439], ["N", "4d", 0, 0.3074, 0.9941], ["N", "4d", 0, 0.4054, 0.4257]], "relaxed_in": "r²SCAN", "starting_structure": "a guess, made by putting other elements into another crystal's structure, and relaxing or resizing it with learned potentials"}, "values": {"net_doping_per_cm3": [1e+18, 1e+19, 1e+20, 1e+21], "seebeck_coefficient_microvolt_per_K": {"300 K": [650, 452, 255, 76], "600 K": [718, 519, 321, 132], "900 K": [763, 564, 367, 176]}, "seebeck_coefficient_with_scattering_by_density_of_states_microvolt_per_K": {"300 K": [632, 434, 236, 64], "600 K": [692, 493, 295, 100], "900 K": [728, 529, 331, 135]}, "seebeck_coefficient_by_axis_microvolt_per_K": {"a": {"300 K": [639, 440, 242, 63], "600 K": [708, 509, 312, 129], "900 K": [761, 563, 366, 180]}, "b": {"300 K": [641, 443, 254, 119], "600 K": [793, 595, 401, 232], "900 K": [869, 671, 473, 281]}, "c": {"300 K": [657, 458, 261, 80], "600 K": [719, 521, 323, 128], "900 K": [758, 559, 361, 167]}}, "conductivity_over_relaxation_time_1e18_per_ohm_m_s": {"300 K": [0.016, 0.16, 1.5, 14], "600 K": [0.014, 0.14, 1.3, 12], "900 K": [0.011, 0.11, 1.1, 10]}, "conductivity_over_relaxation_time_by_axis_1e18_per_ohm_m_s": {"a": {"300 K": [0.015, 0.15, 1.5, 11], "600 K": [0.012, 0.12, 1.2, 9.7], "900 K": [0.0099, 0.099, 0.97, 8.6]}, "b": {"300 K": [0.00086, 0.0085, 0.081, 0.79], "600 K": [0.00094, 0.0094, 0.094, 1.1], "900 K": [0.0013, 0.013, 0.13, 1.4]}, "c": {"300 K": [0.031, 0.31, 3.1, 29], "600 K": [0.028, 0.28, 2.7, 25], "900 K": [0.023, 0.23, 2.3, 21]}}, "undoped_seebeck_coefficient_microvolt_per_K": {"900 K": -629}, "undoped_seebeck_coefficient_with_scattering_by_density_of_states_microvolt_per_K": {"900 K": -1035}, "undoped_seebeck_coefficient_by_axis_microvolt_per_K": {"a": {"900 K": -1009}, "b": {"900 K": null}, "c": {"900 K": 519}}, "undoped_conductivity_over_relaxation_time_1e18_per_ohm_m_s": {"900 K": 5.6e-05}, "undoped_conductivity_over_relaxation_time_by_axis_1e18_per_ohm_m_s": {"a": {"900 K": 0.00013}, "b": {"900 K": null}, "c": {"900 K": 3.9e-05}}, "undoped_carriers_of_each_sign_per_cm3": {"900 K": 1100000000000000.0}, "fermi_level_below_the_valence_band_top_eV": {"300 K": [-0.14, -0.08, -0.02, 0.09], "600 K": [-0.33, -0.21, -0.08, 0.07], "900 K": [-0.53, -0.35, -0.17, 0.03]}, "conductivity_mass_in_electron_masses": {"300 K": [1.8, 1.8, 1.8, 2.1], "600 K": [2.1, 2.1, 2.1, 2.4], "900 K": [2.5, 2.5, 2.5, 2.7]}, "seebeck_mass_in_electron_masses": {"300 K": [3.4, 3.4, 3.3, 2.6], "600 K": [2.8, 2.8, 2.8, 2.5], "900 K": [2.7, 2.7, 2.7, 2.6]}, "highest_power_factor_over_relaxation_time_1e10_W_per_m_K2_s": {"300 K": 12, "600 K": 22, "900 K": 32}, "doping_at_that_power_factor_per_cm3": {"300 K": 3e+20, "600 K": 6e+20, "900 K": 1e+21}, "seebeck_coefficient_at_that_power_factor_microvolt_per_K": {"300 K": 166, "600 K": 173, "900 K": 176}, "gap_of_these_bands_eV": 2.0}, "ground_state": {"method": "r²SCAN", "program": "dft", "energy_above_hull_meV_per_atom": 0, "magnetic_order": "none"}, "notes_on_the_results": {"notes": ["The bands are r²SCAN's, corrected by a fit to HSE06's own levels at 49 k-points. Near the edges the fit misses a point that is left out of it by about 5 meV, on average.", "The bands have a gap of 2.00 eV, against a gap of 1.43 eV in r²SCAN with spin–orbit coupling.", "Within 0.3 eV of their top, the valence bands have maxima at a point near k = (0.28, 0.01, 0.51) (2 valleys), at the zone-boundary point k = (0.5, 0.5, 0.5) (one valley, in one spin–orbit branch, 0.19 eV lower) and at the zone-boundary point k = (0.5, 0, 0.5) (one valley, in one spin–orbit branch, 0.19 eV lower). Here k is in the reciprocal axes of the conventional cell. Valleys with a barrier of under 15 meV between them count as one. Where the coupling parts the spins, a valley that is named for a point may lie beside it. Where two bands cross, the interpolation can make the crossing look like a valley.", "The sums count the calculated bands' states within 1.2 eV of the band edges, with BoltzTraP2's limit on the Fermi function's argument (fd._FD_XMAX) set to 60. For the second set, our script finds the mean squared velocity at each energy in bins of 0.005 meV, on up to eight randomly shifted k-meshes.", "BoltzTraP2 interpolated the bands from 418 k-points that symmetry leaves distinct, and misses further points near the edges by about 1 meV. The crystal's lattice planes lie up to 10.3 Å apart, so each k-point near a band edge was put on a line of 16 across the zone, at right angles to those planes. As a check, the sums were repeated with lines of half as many, and with a Fourier series that is smoother from one line to the next, each time with other random shifts. That changes the given tables of Seebeck coefficients and conductivities by 1% or less, with a coefficient's size taken as at least 86 μV/K and at most 500. The values along an axis are null wherever it conducts under 2% as well as the best, since the fit's errors of a few meV can exceed the bands' own dispersion along it.", "The undoped values hang on the gap, and the coefficient above all on the assumption that electrons and holes have the same relaxation time. At 900 K they hold only for a perfect crystal, since a real one's defects can outnumber so few carriers. At 300 and 600 K so few carriers cross the gap that they aren't given.", "The values without an axis are for grains of all orientations side by side. It can conduct under 5% as well along b as it does at best, so the coefficient there is of little use.", "The highest power factor is sought among the dopings of 10¹⁷ to 10²¹ per cm³ that give the coefficient the carriers' own sign, and leave the Fermi level within 0.5 eV of the gap. At 900 K it is still rising at one of those limits.", "The remaining notes are on the crystal's structure and ground state.", "The crystal's relaxation moved far from the starting structure.", "The crystal's relaxation began in space group C2 with 11 atoms in the primitive cell, and ended within 0.03 Å of the higher symmetry of space group Imm2."]}, "run_times": {"this_property": ["r²SCAN+SOC single point with band energies, 4 runs (11 atoms, 64 k-points): from 13 s (bands at 9 k-points) to 25 s (bands at 38 k-points) on 16 vCPUs, summing to 72 s.", "r²SCAN+SOC single point with band energies (11 atoms, 64 k-points, bands at 3 k-points): 36 s on 4 vCPUs (Intel Xeon).", "Gaussian-process model of a hybrid's correction to the bands, 3 runs: 1 to 2 s each on 4 vCPUs (AMD EPYC), summing to 5 s.", "HSE06+SOC single point with band energies, 2 runs (11 atoms, 25 k-points, light settings): 83 s (bands at 18 k-points) and 2.6 min (bands at 22 k-points) on 16 vCPUs (Intel Xeon).", "r²SCAN+SOC single point with band energies, 2 runs (11 atoms, 64 k-points): 23 s (bands at 116 k-points) and 48 s (bands at 117 k-points) on 16 vCPUs (Intel Xeon).", "BoltzTraP2, band interpolation and Boltzmann transport, 3 runs (11 atoms, 16 bands): from 34 s to 41 s (both of those: 418 irreducible k-points) on 4 vCPUs (AMD EPYC), summing to 1.9 min.", "BoltzTraP2, band interpolation and search for valleys (11 atoms, 16 bands, 191 irreducible k-points): 7 s on 4 vCPUs (AMD EPYC).", "Together these used 1.9 vCPU-hours."]}}